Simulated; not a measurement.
{"formula": "KGeBr3", "space_group": "P2_1/m", "property": "relaxed structure and formation energy", "method": {"name": "r²SCAN+rVV10", "program": "dft", "known_error": "On compounds with a large volume per atom in our tests, it missed measured formation enthalpies by 0.06 eV per atom and volumes by 1.7% on average. Its competing phases and elements may have used any of our builds. Put on one zero, their energies agreed within 0.13 meV per atom in nine of ten, but about one magnetic run in fifty ended in another state."}, "notes": ["A learned potential took the relaxation's first steps, and DFT finished it. No distortion of lower symmetry was looked for, except any that an order of spins or orbitals brings, so the crystal may be unstable against one.", "The hull is built from a list of measured and predicted phases of these elements, in the same method. Most of those were relaxed by a learned potential and then loosely by DFT, which in a few left the potential's cell as it was.", "A label such as Br1 counts that element's sites, in the structure's order.", "The formation energy is relative to bcc K, diamond Ge and solid Br₂.", "The gap of a halide in r²SCAN+rVV10 is typically 25 to 35% too narrow, by our tests."], "structure": {"cell": {"a": 5.921, "b": 7.289, "c": 7.709, "beta": 105.79}, "sites": [["K", "2e", 0.1814, 0.25, 0.2981], ["Ge", "2e", 0.4328, 0.25, 0.8958], ["Br", "2e", 0.8451, 0.25, 0.8747], ["Br", "4f", 0.3074, 0.5042, 0.6749]], "relaxed_in": "r²SCAN+rVV10", "before_relaxation": {"source": "a calculated one from the Materials Project", "space_group": "P2_1/m", "cell": {"a": 5.981, "b": 7.424, "c": 8.1, "beta": 107.65}, "sites": [["K", "2e", 0.1716, 0.25, 0.3071], ["Ge", "2e", 0.4481, 0.25, 0.8895], ["Br", "2e", 0.8632, 0.25, 0.8854], ["Br", "4f", 0.3213, 0.5016, 0.676]]}}, "values": {"formation_energy_eV_per_atom": -1.161, "energy_above_hull_meV_per_atom": 0, "cohesive_energy_eV_per_atom": 3.05, "band_gap_eV": 3.28, "gap_is_direct": false, "least_direct_gap_eV": 3.37, "density_g_per_cm3": 3.65, "volume_Å3_per_atom": 32.02, "magnetic_order": "none", "dimensions_of_bonding": 3, "is_polar": false, "nearest_neighbours_Å": {"Ge–Br": 2.49, "K–Br": 3.33}, "neighbours": {"K": "9 Br at 3.33 to 3.87 Å and 1 Ge at 3.79 Å", "Ge": "3 Br at 2.49 Å [GeBr₃ trigonal pyramid]", "Br1": "1 Ge at 2.49 Å and 3 K (1 at 3.33 and 2 at 3.87 Å)", "Br2": "1 Ge at 2.49 Å and 3 K (1 at 3.35, 1 at 3.46 and 1 at 3.47 Å)"}, "shortest_distances_of_other_pairs_Å": {"Ge–Ge": 3.98}, "lowest_mixture_of_other_formulas": [{"formula": "K3Ge2Br7", "space_group": "P2_1/c", "share_of_atoms": 0.8, "formation_energy_eV_per_atom": -1.308, "structure_is_by_analogy": true}, {"formula": "GeBr2", "space_group": "P2_1/c", "share_of_atoms": 0.2, "formation_energy_eV_per_atom": -0.563, "structure_is_from": "the Materials Project"}], "energy_above_that_mixture_meV_per_atom": -2}, "notes_on_the_results": {"notes": ["Another structure of this formula, one built by analogy with a form of RbGeBr₃, in space group Pna2_1, lies 1 meV per atom below the crystal, which counts as a tie, and has nearly the same volume.", "No moments survive from a start with parallel spins.", "The band gap is indirect, from a point near k = (0.48, 0.25, −0.42) to the zone-boundary point k = (0.5, 0, 0). The least direct gap lies at a point near k = (0.5, 0.02, −0.17). Here k is in the reciprocal axes of the conventional cell."]}, "run_times": {"relaxation_and_ground_state": ["r²SCAN+rVV10 single point (10 atoms, 30 k-points, spin-polarised): 5 s on 16 vCPUs (AMD EPYC).", "r²SCAN+rVV10 single point (10 atoms, 120 k-points): 13 s on 4 vCPUs (Intel Xeon 6975P-C).", "r²SCAN+rVV10 relaxation (10 atoms, 30 k-points, 6 steps): 27 s on 4 vCPUs (Intel Xeon Platinum 8488C).", "r²SCAN+rVV10 single point with band energies, 3 runs (10 atoms, 36 k-points): from 8 s (bands at 31 k-points) to 15 s (bands at 25 k-points) on 4 vCPUs (Intel Xeon), summing to 38 s.", "Together these used 6.5 vCPU-minutes."]}}